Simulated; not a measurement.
{"formula": "Cu2ZnZrS4", "space_group": "I-42m", "property": "Bader charges", "method": {"name": "r²SCAN, with Bader's analysis of the density", "program": "our DFT code", "known_error": "In our tests on over 100 crystals, our DFT code's and VASP's mean charges of an element differed by 0.01 e in the median, and by about 0.3 e at most, in perchlorates, where our DFT code's match a calculation with all the electrons."}, "notes": ["A Bader charge is not an oxidation state: in a salt it's usually smaller, and in an alloy it also counts how the atoms share the space.", "Our own script averages the atoms' charges, and gives any maximum of the density on a bond between two like atoms of a non-metal or metalloid to those atoms.", "The remaining notes are on the crystal's structure and ground state.", "r²SCAN puts Cu's and Ag's filled d levels too high, so such a compound's gap is typically 0.6 to 1.1 eV too narrow, and can close."], "structure": {"cell": {"a": 5.475, "c": 10.6}, "sites": [["Cu", "4d", 0, 0.5, 0.25], ["Zn", "2a", 0, 0, 0], ["Zr", "2b", 0, 0, 0.5], ["S", "8i", 0.2421, 0.2421, 0.1317]], "relaxed_in": "r²SCAN", "starting_structure": "a calculated one from the Alexandria database"}, "values": {"mean_charges_e": {"Cu": 0.55, "Zn": 0.96, "Zr": 2.07, "S": -1.03}, "mean_basin_volumes_Å3": {"Cu": 13.9, "Zn": 13.0, "Zr": 15.2, "S": 25.7}}, "ground_state": {"method": "r²SCAN", "program": "our DFT code", "energy_above_hull_meV_per_atom": 68, "magnetic_order": "none"}, "run_times": {"this_property": ["Our DFT code, r²SCAN single point with Bader charges (8 atoms, 245 k-points): 16 s on 4 vCPUs (AMD EPYC)."]}}